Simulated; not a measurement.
{"formula": "Ac4MgCr3O12", "space_group": "P-1", "property": "relaxed structure and formation energy", "method": {"name": "r²SCAN+U (U = 1 eV on Cr)", "program": "dft", "known_error": "On oxides and halides with a U in our tests, it missed measured formation enthalpies by 0.03 eV per atom and volumes by 1% on average."}, "notes": ["A learned potential took the relaxation's first steps, and DFT finished it. No distortion of lower symmetry was looked for, except any that an order of spins or orbitals brings, so the crystal may be unstable against one.", "The values with spin–orbit coupling rest on a further run, with no atom moved and the spins started along c. All the others leave it out.", "The hull is built from a list of measured and predicted phases of these elements, in the same method. Most of those were relaxed by a learned potential and then loosely by DFT, which in a few left the potential's cell as it was.", "The energies of the metals with a U, and of O₂, F₂ and Cl₂, each have a shift that is fitted to measured formation enthalpies.", "A label such as Cr1 counts that element's sites, in the structure's order.", "The formation energy is relative to hcp Mg, Cr's fitted energy, fcc Ac and O₂'s fitted energy.", "Our list of phases has no other structure of this formula, so none was compared.", "Actinium has no stable isotope, so this crystal is radioactive.", "In our tests on oxides, the gap in r²SCAN with a U missed measured ones by 0.5 eV on average, and was about as often too wide as too narrow.", "r²SCAN+U can choose the wrong magnetic order, or give one to a crystal that really has none."], "caution": "Some of these results are doubtful; see the notes after them.", "structure": {"cell": {"a": 5.556, "b": 5.562, "c": 7.96, "alpha": 90.17, "beta": 90.25, "gamma": 89.89}, "sites": [["Mg", "1a", 0, 0, 0], ["Cr", "1b", 0, 0, 0.5], ["Cr", "1e", 0.5, 0.5, 0], ["Cr", "1h", 0.5, 0.5, 0.5], ["Ac", "2i", 0.0011, 0.4984, 0.2516], ["Ac", "2i", 0.4975, 0.0001, 0.749], ["O", "2i", 0.0132, 0.9788, 0.7468], ["O", "2i", 0.2257, 0.2763, 0.5045], ["O", "2i", 0.2803, 0.2418, 0.9956], ["O", "2i", 0.242, 0.7197, 0.016], ["O", "2i", 0.2759, 0.7739, 0.4837], ["O", "2i", 0.513, 0.4781, 0.2489]], "relaxed_in": "r²SCAN+U (U = 1 eV on Cr)", "before_relaxation": {"source": "a guess, made by putting other elements into another crystal's structure, and relaxing or resizing it with learned potentials", "space_group": "P-1", "cell": {"a": 5.553, "b": 5.577, "c": 7.918, "alpha": 90.08, "beta": 90.24, "gamma": 90.02}, "sites": [["Mg", "1a", 0, 0, 0], ["Cr", "1b", 0, 0, 0.5], ["Cr", "1e", 0.5, 0.5, 0], ["Cr", "1h", 0.5, 0.5, 0.5], ["Ac", "2i", 0.0038, 0.4983, 0.2497], ["Ac", "2i", 0.4962, 0.0021, 0.75], ["O", "2i", 0.0019, 0.9654, 0.7447], ["O", "2i", 0.235, 0.2668, 0.5198], ["O", "2i", 0.2578, 0.2611, 0.9818], ["O", "2i", 0.2603, 0.7415, 0.0171], ["O", "2i", 0.2666, 0.7649, 0.4806], ["O", "2i", 0.4978, 0.4624, 0.2492]]}}, "values": {"formation_energy_eV_per_atom": -3.208, "energy_above_hull_meV_per_atom": 3, "band_gap_eV": 0.16, "density_g_per_cm3": 8.64, "volume_Å3_per_atom": 12.3, "magnetic_order": "ferrimagnetic", "kind_of_order_is_decided_in_this_method": true, "net_moment_μB_per_formula_unit": 2.0, "formation_energy_with_spin_orbit_eV_per_atom": -3.203, "band_gap_with_spin_orbit_eV": 0.16, "dimensions_of_bonding": 3, "is_polar": false, "nearest_neighbours_Å": {"Cr–O": 1.89, "Mg–O": 2.02, "Ac–O": 2.58}, "neighbours": {"Mg": "6 O (2 at 2.02 and 4 at 2.06 Å) [MgO₆ octahedron]", "Cr1 and Cr3": "6 O at 1.97 to 2.00 Å [CrO₆ octahedron]", "Cr2": "6 O (4 at 1.89 and 2 at 1.99 Å) [CrO₆ octahedron]", "Ac1 and Ac2": "12 O at 2.58 to 3.03 Å [AcO₁₂ cuboctahedron]", "O1, O3 and O4": "1 Cr at 1.89 to 1.97 Å, 1 Mg at 2.02 to 2.06 Å and 4 Ac at 2.62 to 3.00 Å", "O2, O5 and O6": "2 Cr at 1.97 to 2.00 Å (166 to 172° apart) and 4 Ac at 2.58 to 3.03 Å"}, "shortest_distances_of_other_pairs_Å": {"Cr–Ac": 3.39, "Mg–Ac": 3.42, "Ac–Ac": 3.92, "Mg–Cr": 3.93, "Cr–Cr": 3.93}, "lowest_mixture_of_other_formulas": [{"formula": "Ac2MgCrO6", "space_group": "C2/m", "share_of_atoms": 0.5, "formation_energy_eV_per_atom": -3.225, "structure_is_from": "Alexandria"}, {"formula": "AcCrO3", "space_group": "Pnma", "share_of_atoms": 0.5, "formation_energy_eV_per_atom": -3.197, "structure_is_by_analogy": true}], "energy_above_that_mixture_meV_per_atom": 3}, "notes_on_the_results": {"notes": ["Through its 6 O, Mg shares faces with 8 Ac, and corners with 6 Cr. Through its 6 O, Cr1 shares faces with 8 Ac, and corners with 2 Mg and 4 Cr (Cr–O–Cr 166 to 168°). Through its 6 O, Cr2 shares faces with 8 Ac, and corners with 4 Mg and 2 Cr (Cr–O–Cr 172°). Through its 6 O, Cr3 shares faces with 8 Ac, and corners with 6 Cr (Cr–O–Cr 166 to 172°). Through its 12 O, each Ac shares faces with 2 Mg, 6 Cr and 6 Ac, and corners with 12 Ac.", "Occupations of the d shells' natural orbitals, out of 1 for each spin, with U = 1 eV on Cr: Cr1, majority 0.98 × 3, 0.31, 0.29 and minority 0.25, 0.23, 0.11 × 2, 0.10; Cr2, majority 0.98 × 2, 0.44, 0.34, 0.33 and minority 0.35, 0.30, 0.20, 0.15 × 2; Cr3, majority 0.98 × 3, 0.30, 0.29 and minority 0.24, 0.23, 0.11 × 3.", "The electrons with a U may settle in several states, and this is the lowest that a search found in this cell.", "Whether the band gap is direct is left open, since the calculated cell is nearly 4 copies of a smaller one, whose bands it folds together.", "Spin–orbit coupling changes the gap by at most a third, and on average narrows the direct gaps by under a third of the least one, so the bands are taken not to be inverted by it."]}, "run_times": {"relaxation_and_ground_state": ["The learned potential PET-OMat, first guess at the structure, which DFT may not use (20 atoms): 12 s on 4 vCPUs (AMD EPYC).", "r²SCAN+U single point, 38 runs: from 15 s (20 atoms, 36 k-points, spin-polarised) to 9.5 min (40 atoms, 84 k-points, spin-polarised) on 16 vCPUs, summing to 84 min.", "r²SCAN+U single point, 5 runs (20 atoms, 24 k-points, spin-polarised, light settings): 49 to 61 s each on 4 vCPUs (Intel Xeon), summing to 4.6 min.", "r²SCAN+U search for the lowest filling of the orbitals, 2 runs (20 atoms, 12 k-points, spin-polarised, light settings): 42 s to 3.3 min each on 4 vCPUs (Intel Xeon).", "r²SCAN+U relaxation, 5 runs (spin-polarised): from 3.9 min (20 atoms, 72 k-points, 4 steps) to 33 min (40 atoms, 100 k-points, 12 steps) on 16 vCPUs, summing to 69 min.", "r²SCAN+U relaxation, unconverged (20 atoms, 72 k-points, spin-polarised, 30 steps): 20 min on 16 vCPUs (Intel Xeon).", "r²SCAN+U single point with band energies, 4 runs (20 atoms, spin-polarised): from 28 s (60 k-points, bands at 17 k-points) to 3.1 min (168 k-points, bands at 275 k-points) on 16 vCPUs, summing to 7.1 min.", "r²SCAN+U+SOC single point with band energies, 2 runs (20 atoms, 60 k-points): 9.0 min (bands at 17 k-points) and 38 min (with a search for the band edges over many further k-points) on 16 vCPUs (Intel Xeon).", "Together these used 61 vCPU-hours."]}}